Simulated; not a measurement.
{"material": "amorphous SiO₂/largely crystalline HfO₂ with an oxide layer of 75% Sn and 25% Na", "family": "dipole layers between amorphous silica and largely crystalline hafnia", "design": {"dopant": "Na", "codopant": "Sn", "share": 75}, "added_cations_1e14_per_cm2": {"Na": 1.81, "Sn": 5.44}, "method": "Learned potentials made this structure. NEP89 quenched the two films, and PET-MAD relaxed them, and then, with every mass set to 25 u, melted the middle of the stack at 5000 K, held it at 3200 K for 4.5 ps, cooled it to 1400 K in 9 ps and then to 100 K, and relaxed it. r²SCAN at 500 eV (PAW, Γ point, dipole correction) then relaxed it for up to 12 steps, towards 0.12 eV/Å. Atoms tagged 0 stayed where the potentials put them, and those tagged 2 moved as one body. The undoped stacks' and crystalline oxides' values were calculated beforehand in the DFT code, with the same PAW files. A threshold shift is the vacuum step of a blank, which is the same stack with a layer of HfO₂, less this stack's.", "check_against_measurements": "This method missed its check: for six elements, differences between mean shifts were 0.32 V off, where 0.25 was allowed and predicting no change gives 0.44. That supports a large change's direction, and not its size. The other quantities are unchecked. No measured shift was compared for Na. No measured shift was compared for Sn.", "limits": "There is no silicon channel, gate metal or fixed charge, and the layer was put at the interface by hand. The potentials have no explicit long-range electrostatics. PET-MAD's energies favour large dipoles more than r²SCAN's do, so it probably exaggerates differences between layers. The slab's free faces can set its gap. The melt's height is fixed by an assumed volume for each oxide, which the added thickness mostly repeats.", "note": "This is one small glass. Its step scatters from glass to glass by 0.6 to 1.2 V, depending on the layer, so only the mean of many is a prediction. A state's shares are as the DFT code divides it among the atoms, and another division would give other shares.", "zero_of_the_shifts": "The blank only adds HfO₂ to HfO₂, which should shift nothing, yet its vacuum step lies 0.26 ± 0.05 V from that of the stack with no layer, for an unknown cause. So the zero of these shifts is unsure by about that much, and those from the blank were mostly more negative than the measured ones.", "threshold_shift_of_all_cells_V": {"mean": -0.454, "standard_error": 0.077, "cells": 123, "mean_from_the_stack_with_no_layer": -0.196}, "r2SCAN": {"vacuum_step_hafnia_less_silica_eV": -0.418, "slab_gap_eV": 2.717, "highest_filled_state_shares": {"Si": 0.0, "O": 0.95, "Hf": 0.04, "Sn": 0.0, "Na": 0.0}, "lowest_empty_state_shares": {"Si": 0.06, "O": 0.59, "Hf": 0.02, "Sn": 0.33, "Na": 0.01}, "threshold_shift_V": -0.83, "largest_force_left_eV_per_angstrom": 0.249, "dopants": {"Na": {"effective_coordination_number": 4.73, "oxygen_bond_angstrom": 2.384, "share_of_its_oxygens_on_Si": 0.45, "share_of_its_oxygens_on_Hf": 0.55}, "Sn": {"effective_coordination_number": 4.76, "oxygen_bond_angstrom": 2.009, "share_of_its_oxygens_on_Si": 0.52, "share_of_its_oxygens_on_Hf": 0.48}}, "Si_O_Si_bridges": 38, "oxygens_on_one_Si": 20, "O_O_bonds": 0}, "structure_from_the_learned_potentials": {"cell_angstrom": [10.5, 10.5, 29.0], "elements": "Si O O O O O O Si O Si O O Si O Si Si O O O O O O O Si O Si Si Si O Si O O Si O Si O O O Si Si O O O O O O Si Si O O O O O O Si Si O O O O O Si Si O O O O Si O Si O Si Hf O O Hf O O Hf Hf Hf O O Hf O O Hf O O O O O O Hf Hf O O Hf O O O O O O O O Hf O O Hf O O Hf Hf O O Hf O O O O O O Hf O Hf O O O Hf O O O Hf Hf Hf Hf O O O O O Hf Hf O Sn Sn Na Sn Na O O O O O Sn O O O O Sn Sn O O O", "tags": "111010101010111010011001010101100011111010010110000111001101001101000001211112221112221121212212111211121112221221221211222121111212212121212222111111111111111111111", "positions_angstrom": [[6.77, 0.004, 10.831], [2.874, 9.69, 11.242], [8.897, 7.189, 14.666], [4.388, 4.452, 6.144], [0.553, 8.213, 11.652], [7.135, 4.186, 6.077], [2.03, 4.28, 11.741], [8.097, 5.47, 6.453], [8.344, 0.333, 10.981], [2.338, 1.19, 5.888], [6.292, 1.252, 9.876], [5.652, 2.505, 7.521], [6.015, 7.668, 9.632], [7.312, 6.697, 9.762], [7.817, 3.645, 11.869], [0.326, 8.301, 8.513], [8.647, 8.184, 11.925], [5.387, 7.601, 8.122], [7.51, 8.94, 7.055], [8.88, 9.281, 16.173], [3.03, 5.937, 15.065], [2.685, 3.723, 7.856], [7.8, 0.941, 7.646], [2.218, 0.695, 11.145], [9.202, 10.196, 5.5], [7.89, 8.29, 15.317], [0.176, 9.542, 5.831], [2.276, 6.905, 16.087], [9.549, 5.746, 5.752], [5.67, 9.401, 13.469], [9.997, 5.855, 10.796], [5.148, 8.707, 5.86], [6.307, 1.23, 8.293], [0.181, 9.492, 7.445], [2.067, 8.316, 10.983], [6.639, 2.634, 12.32], [9.596, 8.218, 9.531], [4.953, 6.993, 10.612], [7.344, 5.196, 9.169], [5.132, 10.328, 6.116], [7.588, 4.75, 13.026], [1.743, 5.409, 5.916], [5.978, 4.854, 8.358], [4.464, 5.369, 12.808], [0.517, 6.892, 7.723], [2.907, 1.552, 9.884], [4.402, 6.835, 12.119], [0.481, 6.482, 6.149], [0.49, 7.967, 5.363], [2.345, 2.781, 5.431], [3.814, 0.568, 5.571], [6.48, 9.159, 9.971], [1.722, 8.312, 9.39], [9.368, 3.052, 11.742], [2.765, 4.144, 6.286], [6.256, 7.944, 6.791], [7.619, 4.106, 10.288], [8.667, 5.62, 16.975], [8.501, 5.274, 8.028], [7.062, 9.181, 14.268], [6.557, 0.323, 5.453], [7.849, 10.387, 6.384], [7.017, 5.872, 16.616], [0.615, 0.454, 10.873], [1.267, 0.123, 5.259], [0.802, 2.916, 9.299], [5.297, 0.058, 7.742], [2.272, 2.344, 8.602], [1.971, 1.234, 7.472], [5.749, 4.013, 6.967], [7.004, 6.656, 6.172], [9.668, 7.402, 10.973], [10.106, 2.404, 23.306], [3.803, 10.273, 18.301], [6.242, 2.139, 15.045], [0.685, 2.571, 19.629], [7.537, 2.199, 17.798], [3.708, 4.153, 23.733], [2.265, 7.652, 22.211], [4.856, 5.901, 23.299], [3.284, 8.421, 18.61], [6.672, 10.207, 17.539], [1.928, 7.874, 20.081], [10.104, 5.903, 23.314], [6.106, 5.902, 21.714], [6.148, 0.651, 23.68], [6.761, 9.298, 19.425], [2.061, 0.038, 15.43], [8.956, 7.655, 23.741], [6.876, 7.46, 16.279], [8.959, 0.66, 23.741], [5.012, 4.114, 19.968], [8.957, 4.152, 23.736], [4.854, 9.399, 23.304], [0.266, 9.474, 19.677], [0.855, 9.397, 21.729], [7.058, 0.683, 20.118], [5.951, 3.756, 13.921], [5.09, 8.131, 19.41], [0.899, 4.155, 23.679], [7.426, 7.368, 20.072], [1.74, 2.509, 18.004], [7.666, 4.228, 20.11], [3.383, 9.4, 21.917], [9.826, 1.07, 19.361], [1.694, 0.598, 20.031], [5.279, 5.995, 19.742], [8.635, 2.405, 21.917], [0.899, 0.654, 23.679], [7.521, 7.654, 22.207], [0.627, 4.86, 14.307], [3.707, 7.652, 23.732], [10.106, 9.403, 23.316], [1.31, 5.892, 19.407], [8.634, 9.406, 21.93], [3.38, 5.902, 21.916], [8.626, 5.775, 19.164], [0.862, 2.402, 21.723], [3.325, 7.893, 16.719], [10.221, 4.465, 19.183], [0.854, 5.906, 21.727], [3.386, 2.401, 21.922], [6.148, 4.158, 23.679], [6.398, 2.64, 19.605], [3.708, 0.65, 23.735], [8.721, 0.557, 17.753], [10.432, 0.773, 16.737], [4.968, 2.183, 18.382], [2.042, 4.137, 20.154], [7.522, 0.655, 22.213], [3.411, 6.165, 18.912], [8.633, 5.905, 21.926], [6.147, 7.648, 23.675], [10.194, 6.015, 15.546], [7.519, 4.155, 22.207], [2.29, 0.703, 17.455], [4.854, 2.402, 23.312], [10.121, 7.098, 19.402], [6.108, 2.408, 21.729], [6.531, 5.702, 18.164], [0.898, 7.654, 23.689], [6.108, 9.398, 21.722], [2.27, 4.151, 22.206], [2.271, 0.651, 22.208], [5.096, 7.948, 13.044], [2.57, 4.71, 13.584], [5.752, 1.381, 16.785], [3.527, 3.834, 18.194], [9.742, 9.936, 12.02], [9.55, 1.402, 9.359], [2.805, 7.145, 11.82], [8.79, 9.368, 18.941], [0.972, 7.709, 15.339], [5.962, 10.346, 12.189], [1.283, 9.343, 17.96], [0.261, 9.709, 15.513], [3.814, 3.193, 14.066], [4.626, 10.185, 14.382], [2.461, 1.378, 12.57], [10.188, 10.414, 13.787], [3.366, 1.184, 14.32], [0.328, 4.041, 10.905], [6.357, 4.914, 15.557], [1.256, 6.042, 17.122], [3.781, 1.568, 16.24]]}, "structure_after_r2SCAN": {"cell_angstrom": [10.5, 10.5, 29.0], "elements": "Si O O O O O O Si O Si O O Si O Si Si O O O O O O O Si O Si Si Si O Si O O Si O Si O O O Si Si O O O O O O Si Si O O O O O O Si Si O O O O O Si Si O O O O Si O Si O Si Hf O O Hf O O Hf Hf Hf O O Hf O O Hf O O O O O O Hf Hf O O Hf O O O O O O O O Hf O O Hf O O Hf Hf O O Hf O O O O O O Hf O Hf O O O Hf O O O Hf Hf Hf Hf O O O O O Hf Hf O Sn Sn Na Sn Na O O O O O Sn O O O O Sn Sn O O O", "tags": "111010101010111010011001010101100011111010010110000111001101001101000001211112221112221121212212111211121112221221221211222121111212212121212222111111111111111111111", "positions_angstrom": [[6.775, 0.086, 10.806], [2.823, 9.757, 11.279], [9.063, 7.485, 14.412], [4.388, 4.452, 6.144], [0.53, 8.234, 11.666], [7.135, 4.186, 6.077], [2.163, 4.486, 11.522], [8.097, 5.47, 6.453], [8.317, 0.434, 11.07], [2.338, 1.19, 5.888], [6.306, 1.343, 9.864], [5.652, 2.505, 7.521], [6.056, 7.799, 9.614], [7.246, 6.711, 9.78], [7.914, 3.724, 11.875], [0.326, 8.301, 8.513], [8.61, 8.267, 11.852], [5.387, 7.601, 8.122], [7.51, 8.94, 7.055], [9.047, 9.489, 16.049], [3.168, 6.09, 14.923], [2.685, 3.723, 7.856], [7.8, 0.941, 7.646], [2.167, 0.75, 11.113], [9.202, 10.196, 5.5], [8.081, 8.606, 15.085], [0.176, 9.542, 5.831], [2.451, 7.185, 15.839], [9.549, 5.746, 5.752], [5.71, 9.7, 13.493], [9.981, 5.905, 10.761], [5.148, 8.707, 5.86], [6.307, 1.23, 8.293], [0.181, 9.492, 7.445], [2.043, 8.372, 11.017], [6.76, 2.723, 12.387], [9.582, 8.232, 9.501], [4.975, 7.448, 10.715], [7.337, 5.216, 9.175], [5.132, 10.328, 6.116], [7.719, 4.898, 12.961], [1.743, 5.409, 5.916], [5.978, 4.854, 8.358], [4.648, 5.639, 12.732], [0.517, 6.892, 7.723], [2.918, 1.543, 9.854], [4.47, 7.151, 12.209], [0.481, 6.482, 6.149], [0.49, 7.967, 5.363], [2.345, 2.781, 5.431], [3.814, 0.568, 5.571], [6.611, 9.28, 9.855], [1.712, 8.316, 9.418], [9.457, 3.113, 11.706], [2.765, 4.144, 6.286], [6.256, 7.944, 6.791], [7.655, 4.124, 10.277], [8.837, 6.042, 16.749], [8.501, 5.274, 8.028], [7.223, 9.525, 14.059], [6.557, 0.323, 5.453], [7.849, 10.387, 6.384], [7.177, 6.249, 16.409], [0.577, 0.464, 10.827], [1.267, 0.123, 5.259], [0.823, 2.939, 9.303], [5.297, 0.058, 7.742], [2.272, 2.344, 8.602], [1.971, 1.234, 7.472], [5.749, 4.013, 6.967], [7.004, 6.656, 6.172], [9.657, 7.452, 10.96], [10.356, 2.971, 23.038], [4.01, 10.698, 17.552], [6.221, 2.441, 15.135], [0.766, 3.257, 19.378], [7.744, 2.904, 17.656], [3.958, 4.72, 23.464], [2.515, 8.219, 21.942], [5.106, 6.468, 23.03], [3.504, 8.897, 18.195], [6.886, 10.713, 17.378], [2.194, 8.424, 19.794], [10.354, 6.47, 23.046], [6.356, 6.469, 21.446], [6.398, 1.218, 23.412], [6.993, 9.834, 19.232], [2.14, 0.366, 15.274], [9.206, 8.222, 23.473], [6.981, 7.795, 15.952], [9.209, 1.227, 23.472], [5.202, 4.666, 19.602], [9.207, 4.719, 23.468], [5.105, 9.966, 23.036], [0.479, 9.781, 19.383], [1.105, 9.964, 21.461], [7.302, 1.244, 19.848], [6.048, 3.953, 13.909], [5.277, 8.726, 19.101], [1.149, 4.722, 23.411], [7.663, 7.942, 19.825], [1.706, 3.136, 17.695], [7.858, 4.821, 19.874], [3.633, 9.967, 21.648], [9.868, 1.921, 19.18], [1.868, 0.997, 19.437], [5.434, 6.533, 19.51], [8.885, 2.972, 21.649], [1.149, 1.22, 23.411], [7.771, 8.221, 21.939], [0.77, 5.141, 14.036], [3.958, 8.218, 23.463], [10.356, 9.97, 23.048], [1.549, 6.437, 19.153], [8.884, 9.973, 21.662], [3.63, 6.469, 21.647], [8.788, 6.338, 18.942], [1.112, 2.969, 21.455], [3.526, 8.208, 16.365], [10.407, 5.089, 18.999], [1.104, 6.473, 21.459], [3.636, 2.968, 21.654], [6.399, 4.725, 23.411], [6.585, 3.173, 19.281], [3.958, 1.217, 23.467], [8.819, 1.262, 17.652], [10.56, 1.156, 16.609], [5.069, 2.508, 18.269], [2.283, 4.712, 19.884], [7.772, 1.222, 21.944], [3.606, 6.728, 18.612], [8.883, 6.472, 21.658], [6.398, 8.215, 23.407], [10.357, 6.317, 15.287], [7.769, 4.722, 21.939], [2.18, 1.267, 17.292], [5.104, 2.969, 23.043], [10.345, 7.688, 19.182], [6.358, 2.975, 21.46], [6.742, 6.272, 17.978], [1.148, 8.221, 23.42], [6.359, 9.965, 21.454], [2.52, 4.718, 21.938], [2.521, 1.218, 21.94], [5.002, 8.256, 13.251], [2.718, 4.977, 13.353], [5.433, 1.449, 16.66], [3.703, 4.26, 17.81], [9.723, 9.99, 12.041], [9.487, 1.554, 9.465], [2.834, 7.27, 11.919], [9.05, 9.992, 18.778], [1.158, 7.961, 15.059], [5.819, 10.433, 12.061], [1.426, 9.637, 17.579], [0.418, 9.939, 15.511], [3.948, 3.418, 13.725], [4.828, 10.652, 14.453], [2.397, 1.538, 12.482], [10.271, 10.551, 13.748], [3.38, 1.515, 14.189], [0.401, 4.129, 10.887], [6.472, 5.22, 15.457], [1.417, 6.424, 16.932], [3.598, 2.232, 16.052]]}, "run_times": ["melt and quench of 2 cells with the learned potential PET-MAD, 64 runs (165 atoms): 2,116 to 9,102 s each on 4 vCPUs (AMD EPYC, Intel Xeon).", "r²SCAN relaxation, 128 runs (165 atoms): 138 to 1,027 s each on 16 vCPUs (AMD EPYC, Intel Xeon).", "HSE06 single point, 4 runs (165 atoms): 750 to 912 s each on 16 vCPUs (Intel Xeon)."]}